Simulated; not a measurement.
{"formula": "Y2Cu3In5", "space_group": "Ibam", "property": "relaxed structure and formation energy", "method": {"name": "r²SCAN", "program": "dft", "known_error": "On alloys and other crystals with few anions or none in our tests, it missed measured formation enthalpies by 0.05 eV per atom and volumes by 1.5% on average. Its competing phases and elements may have used any of our builds. Put on one zero, their energies agreed within 0.13 meV per atom in nine of ten, but about one magnetic run in fifty ended in another state."}, "notes": ["A learned potential took the relaxation's first steps, and DFT finished it. No distortion of lower symmetry was looked for, except any that an order of spins or orbitals brings, so the crystal may be unstable against one.", "The hull is built from a list of measured and predicted phases of these elements, in the same method. Most of those were relaxed by a learned potential and then loosely by DFT, which in a few left the potential's cell as it was.", "In our tests the cohesive energies of 22 transition metals missed by 0.4 eV per atom on average, and a compound carries its elements' errors in proportion.", "The states at the Fermi level are averaged over about 0.1 eV.", "A label such as Cu1 counts that element's sites, in the structure's order.", "The formation energy is relative to hcp Y (ferromagnetic in r²SCAN, unlike the real metal; the moments lower that metal by about 40 meV per Y atom), fcc Cu and tetragonal In.", "Our list of phases has no other structure of this formula, so none was compared."], "structure": {"cell": {"a": 11.092, "b": 12.324, "c": 6.202}, "sites": [["Y", "8j", 0.2406, 0.3612, 0], ["Cu", "4a", 0, 0, 0.25], ["Cu", "8j", 0.125, 0.6323, 0], ["In", "4b", 0.5, 0, 0.25], ["In", "8g", 0, 0.2401, 0.25], ["In", "8j", 0.155, 0.0976, 0]], "relaxed_in": "r²SCAN", "before_relaxation": {"source": "a guess, made by putting other elements into a known structure and scaling its cell", "space_group": "Ibam", "cell": {"a": 10.957, "b": 12.463, "c": 6.276}, "sites": [["Y", "8j", 0.2445, 0.3657, 0], ["Cu", "4a", 0, 0, 0.25], ["Cu", "8j", 0.1259, 0.628, 0], ["In", "4b", 0.5, 0, 0.25], ["In", "8g", 0, 0.2467, 0.25], ["In", "8j", 0.1478, 0.1031, 0]]}}, "values": {"formation_energy_eV_per_atom": -0.333, "energy_above_hull_meV_per_atom": 75, "cohesive_energy_eV_per_atom": 3.52, "band_gap_eV": 0.0, "states_at_fermi_level_per_eV_per_atom": 0.37, "unenhanced_sommerfeld_coefficient_mJ_per_K2_per_mol_of_atoms": 0.86, "density_g_per_cm3": 7.38, "volume_Å3_per_atom": 21.19, "magnetic_order": "none", "dimensions_of_bonding": 3, "is_polar": false, "nearest_neighbours_Å": {"Cu–In": 2.48, "Y–In": 3.14}, "neighbours": {"Y": "10 In at 3.14 to 3.53 Å and 4 Cu (1 at 3.19, 2 at 3.36 and 1 at 3.58 Å)", "Cu1": "6 In (4 at 2.61 and 2 at 2.96 Å) and 2 Cu at 3.10 Å", "Cu2": "5 In (1 at 2.48, 2 at 2.61 and 2 at 2.64 Å) and 4 Y (1 at 3.19, 2 at 3.36 and 1 at 3.58 Å)", "In1": "4 Cu at 2.64 Å, 4 In (2 at 3.10 and 2 at 3.20 Å) and 4 Y at 3.53 Å [distorted cuboctahedron]", "In2": "3 Cu (2 at 2.61 and 1 at 2.96 Å), 5 In (2 at 2.91, 2 at 3.10 and 1 at 3.20 Å) and 4 Y (2 at 3.43 and 2 at 3.50 Å) [distorted cuboctahedron]", "In3": "3 Cu (1 at 2.48 and 2 at 2.61 Å), 2 In at 2.91 Å and 4 Y (1 at 3.14, 2 at 3.35 and 1 at 3.38 Å)"}, "lowest_mixture_of_other_formulas": [{"formula": "YIn3", "space_group": "Pm-3m", "share_of_atoms": 0.6, "formation_energy_eV_per_atom": -0.528, "structure_is_from": "the Materials Project"}, {"formula": "YCu4In", "space_group": "F-43m", "share_of_atoms": 0.3, "formation_energy_eV_per_atom": -0.304, "structure_is_from": "the Materials Project"}, {"formula": "Cu", "share_of_atoms": 0.1}], "energy_above_that_mixture_meV_per_atom": 75}, "notes_on_the_results": {"notes": ["No lower state came from starting with parallel or opposed spins."]}, "run_times": {"relaxation_and_ground_state": ["The learned potential PET-MAD, first guess at the structure, which DFT may not use (20 atoms): 12 s on 4 vCPUs (Intel Xeon).", "r²SCAN single point, 2 runs (20 atoms): 28 s (24 k-points, spin-polarised) and 37 s (96 k-points, light settings) on 4 vCPUs (Intel Xeon).", "r²SCAN single point, 9 runs: from 22 s (20 atoms, 96 k-points, spin-polarised, light settings) to 74 s (40 atoms, 48 k-points, spin-polarised, light settings) on 16 vCPUs (Intel Xeon), summing to 5.9 min.", "r²SCAN relaxation, 2 runs (20 atoms, 7 steps): 34 s (96 k-points) and 67 s (256 k-points) on 16 vCPUs (Intel Xeon).", "r²SCAN single point with band energies (20 atoms, 144 k-points, bands at 117 k-points): 29 s on 16 vCPUs (Intel Xeon).", "Together these used 2.2 vCPU-hours."]}}